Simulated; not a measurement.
{"material": "Au(111) on MoSi-ended Mo₅Si₃(110) (W₅Si₃ structure)", "family": "metal films on silicides and a germanide", "design": {"metal": "Au(111)", "substrate": "Mo5Si3(110):MoSi"}, "interface": "Au(111) on MoSi-ended Mo₅Si₃(110) (W₅Si₃ structure)", "metal_structure": "fcc", "model": "A clean film on a clean face, at 0 K. It is strained to a common cell with at least six of its atoms to a layer, and never to a smaller one or a multiple of that, even where the two lattices match, so it usually meets the face at many different sites. The work of adhesion is the work to part them, or twice the metal's surface energy if that is less. The contact angle follows from it by the Young–Dupré equation.", "method": "r²SCAN+rVV10 with PAW at 450 eV, in the DFT code. The learned potential PET-MAD searched for the face's reconstruction and the film's placing, and DFT relaxed the lowest that it found, with the ceramic's lower half held and the film's outer layers rigid. There is no dipole correction. Each material's crystal and surface energy, and an insulator's band edges, were calculated once beforehand, and aren't among this design's timed runs.", "check_against_measurements": {"summary": "No measurement of wetting was found for these crystals, so the values are unchecked. On insulating oxides and halides, the same method's changes were 0.73 J/m² off, against 0.84 for predicting none.", "properties": {}}, "warnings": ["This face's ending names its highest atoms, or an ionic crystal's highest cation, which needn't make up its whole outer plane."], "work_of_adhesion_J_per_m2": 2.45, "work_to_part_J_per_m2": 3.19, "work_to_part_before_sides_relax_J_per_m2": 3.54, "work_to_part_by_PET_MAD_J_per_m2": 2.54, "given_back_as_sides_relax_J_per_m2": {"film": 0.3, "ceramic": 0.05}, "contact_angle_degrees": 0, "metal_surface_energy_J_per_m2": 1.22, "ceramic_surface_energy_mean_of_both_faces_J_per_m2": 2.82, "first_layer_above_highest_ceramic_atom_angstrom": 1.9, "first_layer_to_nearest_ceramic_atom": {"Au–Mo": {"least_angstrom": 2.73, "mean_angstrom": 2.76, "film_atoms": 18, "film_atoms_near_the_least": 18, "near_means_within_angstrom": 0.35}, "Au–Si": {"least_angstrom": 2.62, "mean_angstrom": 3.07, "film_atoms": 18, "film_atoms_near_the_least": 10, "near_means_within_angstrom": 0.35}}, "in_the_top_angstrom_of_a_cell_of_the_bare_face": "1 Si and 2 Mo", "area_angstrom2": 133.0, "film_principal_strains": [0.0434, -0.0275], "angle_as_laid_between_film_shortest_in_plane_bond_and_face_shortest_repeat_degrees": 31.8, "k_mesh": [5, 1, 1], "crystals": ["Mo₅Si₃ is indexed in I4/mcm, with a = 9.626 Å, c = 4.884 Å, as DFT relaxed it. It started from the Crystallography Open Database's entry 1537674, which PET-MAD relaxed first."], "structure_relaxed_by_PET_MAD": {"cell_angstrom": [[1.649, -4.597, 0.0], [25.628, 9.194, 0.0], [0.0, 0.0, 32.862]], "elements": ["Mo", "Mo", "Mo", "Mo", "Mo", "Mo", "Mo", "Mo", "Si", "Si", "Si", "Si", "Mo", "Mo", "Mo", "Mo", "Mo", "Mo", "Mo", "Mo", "Mo", "Mo", "Mo", "Mo", "Mo", "Mo", "Mo", "Mo", "Si", "Si", "Si", "Si", "Si", "Si", "Si", "Si", "Mo", "Mo", "Mo", "Mo", "Mo", "Mo", "Mo", "Mo", "Si", "Si", "Si", "Si", "Mo", "Mo", "Mo", "Mo", "Mo", "Mo", "Mo", "Mo", "Si", "Si", "Si", "Si", "Si", "Si", "Si", "Si", "Mo", "Mo", "Mo", "Mo", "Mo", "Mo", "Mo", "Mo", "Si", "Si", "Si", "Si", "Mo", "Mo", "Mo", "Mo", "Mo", "Mo", "Mo", "Mo", "Mo", "Mo", "Mo", "Mo", "Mo", "Mo", "Mo", "Mo", "Si", "Si", "Si", "Si", "Si", "Si", "Si", "Si", "Mo", "Mo", "Mo", "Mo", "Mo", "Mo", "Mo", "Mo", "Si", "Si", "Si", "Si", "Mo", "Mo", "Mo", "Mo", "Mo", "Mo", "Mo", "Mo", "Si", "Si", "Si", "Si", "Si", "Si", "Si", "Si", "Au", "Au", "Au", "Au", "Au", "Au", "Au", "Au", "Au", "Au", "Au", "Au", "Au", "Au", "Au", "Au", "Au", "Au", "Au", "Au", "Au", "Au", "Au", "Au", "Au", "Au", "Au", "Au", "Au", "Au", "Au", "Au", "Au", "Au", "Au", "Au", "Au", "Au", "Au", "Au", "Au", "Au", "Au", "Au", "Au", "Au", "Au", "Au", "Au", "Au", "Au", "Au", "Au", "Au", "Au", "Au", "Au", "Au", "Au", "Au", "Au", "Au", "Au", "Au", "Au", "Au", "Au", "Au", "Au", "Au", "Au", "Au"], "positions_angstrom": [[11.648, 1.588, 17.965], [18.873, 1.637, 17.919], [24.509, 6.189, 17.943], [6.103, -3.084, 17.918], [9.17, 0.691, 17.939], [16.424, 0.757, 17.918], [22.028, 5.305, 17.958], [3.657, -3.961, 17.917], [11.244, -1.157, 18.109], [16.826, 3.497, 18.152], [24.087, 3.445, 18.108], [4.06, -1.233, 18.154], [7.391, 2.643, 17.074], [14.616, 2.723, 17.064], [20.22, 7.262, 17.076], [1.854, -2.011, 17.063], [13.453, -0.352, 17.077], [19.021, 4.297, 17.061], [26.295, 4.231, 17.073], [6.254, -0.431, 17.062], [10.005, 2.302, 15.682], [17.235, 2.345, 15.68], [22.844, 6.906, 15.68], [4.451, -2.333, 15.671], [10.85, -0.01, 15.679], [16.42, 4.623, 15.673], [23.665, 4.585, 15.679], [3.636, -0.056, 15.679], [12.602, 1.949, 15.683], [19.838, 1.967, 15.659], [25.44, 6.511, 15.663], [7.045, -2.705, 15.653], [8.256, 0.348, 15.66], [15.468, 0.399, 15.661], [21.068, 4.98, 15.68], [2.688, -4.273, 15.655], [11.857, 4.265, 14.336], [19.096, 4.275, 14.331], [24.686, 8.84, 14.326], [6.291, -0.362, 14.323], [9.006, -1.972, 14.325], [14.573, 2.653, 14.332], [21.818, 2.648, 14.334], [1.779, -1.982, 14.324], [9.61, 3.444, 13.375], [16.835, 3.463, 13.374], [22.426, 8.04, 13.374], [4.036, -1.176, 13.371], [9.168, 0.687, 13.274], [16.391, 0.707, 13.276], [21.979, 5.293, 13.281], [3.591, -3.923, 13.273], [11.704, 1.608, 13.282], [17.285, 6.215, 13.276], [24.524, 6.194, 13.276], [4.481, 1.585, 13.272], [13.221, 3.455, 12.264], [20.456, 3.455, 12.264], [0.412, -1.155, 12.26], [7.644, -1.155, 12.259], [14.045, 1.157, 12.264], [19.631, 5.754, 12.263], [1.239, -3.452, 12.26], [6.822, 1.145, 12.26], [10.887, 3.906, 11.251], [18.118, 3.906, 11.251], [23.701, 8.502, 11.251], [5.305, -0.691, 11.251], [8.334, 2.99, 11.251], [15.565, 2.99, 11.251], [21.148, 7.586, 11.251], [2.751, -1.607, 11.251], [10.435, 1.149, 11.127], [16.017, 5.746, 11.127], [23.249, 5.746, 11.127], [3.203, 1.149, 11.127], [8.165, 0.335, 10.202], [13.747, 4.931, 10.202], [20.979, 4.931, 10.202], [0.934, 0.335, 10.202], [12.705, 1.964, 10.202], [18.287, 6.56, 10.202], [25.519, 6.56, 10.202], [5.474, 1.964, 10.202], [10.842, 0.014, 8.844], [16.424, 4.611, 8.844], [23.656, 4.611, 8.844], [3.611, 0.014, 8.844], [10.028, 2.284, 8.844], [17.259, 2.284, 8.844], [22.842, 6.881, 8.844], [4.446, -2.312, 8.844], [11.753, 4.216, 8.858], [18.984, 4.216, 8.858], [24.567, 8.813, 8.858], [6.171, -0.381, 8.858], [7.468, 2.679, 8.858], [14.699, 2.679, 8.858], [20.282, 7.275, 8.858], [1.886, -1.918, 8.858], [12.659, 1.947, 7.512], [18.242, 6.544, 7.512], [25.473, 6.544, 7.512], [5.428, 1.947, 7.512], [8.211, 0.352, 7.512], [15.443, 0.352, 7.512], [21.025, 4.948, 7.512], [2.629, -4.245, 7.512], [10.436, 1.149, 6.442], [16.018, 5.746, 6.442], [23.25, 5.746, 6.442], [3.204, 1.149, 6.442], [8.347, 2.994, 6.526], [15.578, 2.994, 6.526], [21.161, 7.591, 6.526], [2.764, -1.603, 6.526], [10.875, 3.901, 6.526], [18.106, 3.901, 6.526], [23.688, 8.498, 6.526], [5.292, -0.696, 6.526], [14.051, 1.149, 5.5], [19.633, 5.746, 5.5], [1.237, -3.448, 5.5], [6.819, 1.149, 5.5], [13.226, 3.448, 5.5], [20.458, 3.448, 5.5], [0.412, -1.149, 5.5], [7.644, -1.149, 5.5], [2.819, -2.665, 20.175], [0.512, -1.144, 19.42], [5.931, -1.547, 20.173], [3.548, 0.209, 20.248], [8.701, -0.858, 20.173], [6.743, 1.09, 19.422], [11.566, 0.2, 20.351], [9.429, 2.023, 20.328], [14.159, 1.172, 19.409], [12.248, 3.11, 20.186], [17.349, 2.052, 20.246], [14.99, 3.807, 20.162], [20.364, 3.401, 19.415], [18.054, 4.907, 20.159], [22.991, 4.313, 20.349], [20.613, 6.118, 20.18], [25.872, 5.308, 20.177], [23.481, 7.08, 20.331], [1.906, 0.24, 22.552], [1.351, -2.566, 22.564], [4.8, 1.276, 22.551], [4.173, -1.528, 22.561], [7.592, 2.211, 22.546], [7.011, -0.537, 22.56], [10.538, 3.252, 22.665], [9.854, 0.415, 22.654], [13.394, 4.265, 22.532], [12.823, 1.464, 22.556], [16.223, 5.203, 22.588], [15.615, 2.414, 22.558], [19.003, 6.278, 22.529], [18.465, 3.436, 22.555], [21.845, 7.314, 22.664], [21.22, 4.481, 22.555], [24.784, 8.38, 22.548], [24.176, 5.558, 22.655], [2.518, -1.394, 24.995], [0.27, 0.393, 24.995], [5.366, -0.373, 24.995], [3.118, 1.415, 24.995], [8.214, 0.648, 24.995], [5.965, 2.436, 24.995], [11.061, 1.67, 24.995], [8.813, 3.458, 24.995], [13.909, 2.692, 24.995], [11.66, 4.479, 24.995], [16.756, 3.713, 24.995], [14.508, 5.501, 24.995], [19.604, 4.734, 24.995], [17.355, 6.522, 24.995], [22.451, 5.756, 24.995], [20.203, 7.544, 24.995], [25.299, 6.778, 24.995], [23.05, 8.565, 24.995], [3.068, -2.927, 27.362], [0.82, -1.139, 27.362], [5.916, -1.905, 27.362], [3.667, -0.118, 27.362], [8.763, -0.884, 27.362], [6.515, 0.904, 27.362], [11.611, 0.138, 27.362], [9.362, 1.925, 27.362], [14.458, 1.159, 27.362], [12.21, 2.947, 27.362], [17.306, 2.181, 27.362], [15.058, 3.968, 27.362], [20.153, 3.202, 27.362], [17.905, 4.99, 27.362], [23.001, 4.224, 27.362], [20.753, 6.011, 27.362], [25.848, 5.245, 27.362], [23.6, 7.033, 27.362]]}, "structure_relaxed_by_DFT": {"cell_angstrom": [[1.649, -4.597, 0.0], [25.628, 9.194, 0.0], [0.0, 0.0, 32.862]], "elements": ["Mo", "Mo", "Mo", "Mo", "Mo", "Mo", "Mo", "Mo", "Si", "Si", "Si", "Si", "Mo", "Mo", "Mo", "Mo", "Mo", "Mo", "Mo", "Mo", "Mo", "Mo", "Mo", "Mo", "Mo", "Mo", "Mo", "Mo", "Si", "Si", "Si", "Si", "Si", "Si", "Si", "Si", "Mo", "Mo", "Mo", "Mo", "Mo", "Mo", "Mo", "Mo", "Si", "Si", "Si", "Si", "Mo", "Mo", "Mo", "Mo", "Mo", "Mo", "Mo", "Mo", "Si", "Si", "Si", "Si", "Si", "Si", "Si", "Si", "Mo", "Mo", "Mo", "Mo", "Mo", "Mo", "Mo", "Mo", "Si", "Si", "Si", "Si", "Mo", "Mo", "Mo", "Mo", "Mo", "Mo", "Mo", "Mo", "Mo", "Mo", "Mo", "Mo", "Mo", "Mo", "Mo", "Mo", "Si", "Si", "Si", "Si", "Si", "Si", "Si", "Si", "Mo", "Mo", "Mo", "Mo", "Mo", "Mo", "Mo", "Mo", "Si", "Si", "Si", "Si", "Mo", "Mo", "Mo", "Mo", "Mo", "Mo", "Mo", "Mo", "Si", "Si", "Si", "Si", "Si", "Si", "Si", "Si", "Au", "Au", "Au", "Au", "Au", "Au", "Au", "Au", "Au", "Au", "Au", "Au", "Au", "Au", "Au", "Au", "Au", "Au", "Au", "Au", "Au", "Au", "Au", "Au", "Au", "Au", "Au", "Au", "Au", "Au", "Au", "Au", "Au", "Au", "Au", "Au", "Au", "Au", "Au", "Au", "Au", "Au", "Au", "Au", "Au", "Au", "Au", "Au", "Au", "Au", "Au", "Au", "Au", "Au", "Au", "Au", "Au", "Au", "Au", "Au", "Au", "Au", "Au", "Au", "Au", "Au", "Au", "Au", "Au", "Au", "Au", "Au"], "positions_angstrom": [[11.626, 1.614, 17.921], [18.854, 1.681, 17.898], [24.494, 6.185, 17.914], [6.101, -3.095, 17.898], [9.188, 0.7, 17.914], [16.411, 0.804, 17.899], [22.031, 5.342, 17.921], [3.665, -3.969, 17.898], [11.24, -1.142, 18.057], [16.812, 3.534, 18.115], [24.081, 3.46, 18.057], [4.061, -1.238, 18.112], [7.381, 2.65, 17.035], [14.612, 2.718, 17.021], [20.207, 7.263, 17.041], [1.836, -1.996, 17.022], [13.464, -0.342, 17.042], [19.028, 4.301, 17.02], [26.298, 4.246, 17.036], [6.258, -0.408, 17.022], [10.009, 2.311, 15.64], [17.234, 2.355, 15.642], [22.838, 6.911, 15.64], [4.451, -2.33, 15.648], [10.848, -0.006, 15.64], [16.417, 4.629, 15.653], [23.662, 4.589, 15.64], [3.635, -0.057, 15.643], [12.597, 1.943, 15.657], [19.83, 1.968, 15.642], [25.424, 6.516, 15.643], [7.036, -2.704, 15.638], [8.264, 0.362, 15.642], [15.473, 0.408, 15.643], [21.074, 4.983, 15.655], [2.692, -4.263, 15.639], [11.857, 4.264, 14.323], [19.088, 4.287, 14.323], [24.679, 8.847, 14.319], [6.291, -0.368, 14.319], [9.006, -1.962, 14.318], [14.572, 2.668, 14.323], [21.819, 2.649, 14.323], [1.783, -1.985, 14.32], [9.608, 3.451, 13.365], [16.829, 3.482, 13.369], [22.424, 8.047, 13.365], [4.038, -1.179, 13.367], [9.151, 0.69, 13.258], [16.376, 0.71, 13.264], [21.963, 5.289, 13.265], [3.577, -3.927, 13.262], [11.717, 1.614, 13.266], [17.292, 6.226, 13.263], [24.532, 6.206, 13.26], [4.492, 1.59, 13.261], [13.222, 3.456, 12.254], [20.455, 3.456, 12.257], [0.415, -1.156, 12.256], [7.646, -1.156, 12.252], [14.047, 1.157, 12.258], [19.63, 5.755, 12.254], [1.239, -3.455, 12.252], [6.821, 1.143, 12.256], [10.887, 3.906, 11.251], [18.118, 3.906, 11.251], [23.701, 8.502, 11.251], [5.305, -0.691, 11.251], [8.334, 2.99, 11.251], [15.565, 2.99, 11.251], [21.148, 7.586, 11.251], [2.751, -1.607, 11.251], [10.435, 1.149, 11.127], [16.017, 5.746, 11.127], [23.249, 5.746, 11.127], [3.203, 1.149, 11.127], [8.165, 0.335, 10.202], [13.747, 4.931, 10.202], [20.979, 4.931, 10.202], [0.934, 0.335, 10.202], [12.705, 1.964, 10.202], [18.287, 6.56, 10.202], [25.519, 6.56, 10.202], [5.474, 1.964, 10.202], [10.842, 0.014, 8.844], [16.424, 4.611, 8.844], [23.656, 4.611, 8.844], [3.611, 0.014, 8.844], [10.028, 2.284, 8.844], [17.259, 2.284, 8.844], [22.842, 6.881, 8.844], [4.446, -2.312, 8.844], [11.753, 4.216, 8.858], [18.984, 4.216, 8.858], [24.567, 8.813, 8.858], [6.171, -0.381, 8.858], [7.468, 2.679, 8.858], [14.699, 2.679, 8.858], [20.282, 7.275, 8.858], [1.886, -1.918, 8.858], [12.659, 1.947, 7.512], [18.242, 6.544, 7.512], [25.473, 6.544, 7.512], [5.428, 1.947, 7.512], [8.211, 0.352, 7.512], [15.443, 0.352, 7.512], [21.025, 4.948, 7.512], [2.629, -4.245, 7.512], [10.436, 1.149, 6.442], [16.018, 5.746, 6.442], [23.25, 5.746, 6.442], [3.204, 1.149, 6.442], [8.347, 2.994, 6.526], [15.578, 2.994, 6.526], [21.161, 7.591, 6.526], [2.764, -1.603, 6.526], [10.875, 3.901, 6.526], [18.106, 3.901, 6.526], [23.688, 8.498, 6.526], [5.292, -0.696, 6.526], [14.051, 1.149, 5.5], [19.633, 5.746, 5.5], [1.237, -3.448, 5.5], [6.819, 1.149, 5.5], [13.226, 3.448, 5.5], [20.458, 3.448, 5.5], [0.412, -1.149, 5.5], [7.644, -1.149, 5.5], [2.811, -2.608, 20.115], [0.497, -1.142, 19.404], [5.9, -1.501, 20.117], [3.53, 0.245, 20.204], [8.679, -0.847, 20.166], [6.749, 1.103, 19.407], [11.534, 0.219, 20.284], [9.393, 2.044, 20.284], [14.121, 1.201, 19.396], [12.232, 3.151, 20.156], [17.35, 2.035, 20.213], [14.996, 3.794, 20.104], [20.372, 3.442, 19.399], [18.05, 4.892, 20.104], [22.996, 4.334, 20.284], [20.596, 6.151, 20.157], [25.879, 5.323, 20.165], [23.488, 7.104, 20.283], [1.89, 0.241, 22.453], [1.358, -2.555, 22.504], [4.805, 1.287, 22.452], [4.166, -1.52, 22.479], [7.581, 2.208, 22.478], [6.992, -0.534, 22.504], [10.544, 3.26, 22.576], [9.844, 0.412, 22.563], [13.398, 4.27, 22.466], [12.838, 1.472, 22.452], [16.224, 5.184, 22.494], [15.614, 2.406, 22.473], [18.987, 6.275, 22.467], [18.462, 3.427, 22.471], [21.832, 7.311, 22.576], [21.197, 4.472, 22.453], [24.789, 8.382, 22.477], [24.183, 5.557, 22.562], [2.523, -1.406, 24.845], [0.274, 0.381, 24.845], [5.37, -0.385, 24.845], [3.122, 1.403, 24.845], [8.218, 0.637, 24.845], [5.969, 2.424, 24.845], [11.065, 1.658, 24.845], [8.817, 3.446, 24.845], [13.913, 2.68, 24.845], [11.664, 4.467, 24.845], [16.76, 3.701, 24.845], [14.512, 5.489, 24.845], [19.608, 4.723, 24.845], [17.36, 6.51, 24.845], [22.455, 5.744, 24.845], [20.207, 7.532, 24.845], [25.303, 6.766, 24.845], [23.054, 8.553, 24.845], [3.072, -2.939, 27.213], [0.824, -1.151, 27.213], [5.92, -1.917, 27.213], [3.672, -0.13, 27.213], [8.767, -0.896, 27.213], [6.519, 0.892, 27.213], [11.615, 0.126, 27.213], [9.367, 1.914, 27.213], [14.462, 1.147, 27.213], [12.214, 2.935, 27.213], [17.31, 2.169, 27.213], [15.062, 3.956, 27.213], [20.158, 3.19, 27.213], [17.909, 4.978, 27.213], [23.005, 4.212, 27.213], [20.757, 6.0, 27.213], [25.852, 5.233, 27.213], [23.604, 7.021, 27.213]]}, "work_of_adhesion_is_capped": "The calculated work to part is larger than the metal's own work of cohesion, so the work of adhesion is the latter. The work to part is the interface's, and a margin of under about 0.1 J/m² doesn't settle which would break first.", "run_times": ["search of a film's placings with PET-MAD (200 atoms): 131 s on 16 vCPUs (Intel Xeon).", "r²SCAN+rVV10 relaxation of a slab (200 atoms): 234 s on 60 vCPUs (AMD EPYC).", "r²SCAN+rVV10 relaxation of a slab, 4 runs (72 to 128 atoms): 117 to 886 s each on 16 vCPUs (AMD EPYC, Intel Xeon)."]}